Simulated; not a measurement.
{"formula": "Ti12AlSn3", "space_group": "Pmmm", "property": "Bader charges", "method": {"name": "r²SCAN, with Bader's analysis of the density", "program": "our DFT code", "known_error": "In our tests on over 100 crystals, our DFT code's and VASP's mean charges of an element differed by 0.01 e in the median, and by about 0.3 e at most, in perchlorates, where our DFT code's match a calculation with all the electrons."}, "notes": ["Sites are numbered by element in the order of the structure's list, and are given only where an element's atoms differ by 0.05 e or more.", "A Bader charge is not an oxidation state: in a salt it's usually smaller, and in an alloy it also counts how the atoms share the space.", "Our own script averages the atoms' charges, and gives any maximum of the density on a bond between two like atoms of a non-metal or metalloid to those atoms.", "Electrons between the atoms, as in an electride, count as an atom's unless the density has a maximum there.", "The values leave out spin–orbit coupling.", "The remaining notes are on the crystal's structure and ground state.", "r²SCAN can give a metal moments that are too large, or that the real one lacks, and can choose the wrong order."], "caution": "The crystal's structure or ground state is in some doubt; see the notes after the results.", "values": {"mean_charges_e": {"Ti": 0.57, "Al": -1.43, "Sn": -1.82}, "charges_of_unlike_sites_e": {"Ti1": 0.55, "Ti2": 0.61, "Ti3": 0.5, "Ti4": 0.63, "Ti5": 0.58}, "mean_basin_volumes_Å3": {"Ti": 14.7, "Al": 23.6, "Sn": 28.9}}, "structure": {"cell": {"a": 5.267, "b": 5.253, "c": 10.379}, "sites": [["Ti", "2i", 0.2548, 0, 0], ["Ti", "2j", 0.2499, 0, 0.5], ["Ti", "2r", 0, 0.5, 0.1189], ["Ti", "2r", 0, 0.5, 0.3733], ["Ti", "4v", 0.5, 0.2509, 0.2436], ["Al", "1f", 0.5, 0.5, 0], ["Sn", "1h", 0.5, 0.5, 0.5], ["Sn", "2q", 0, 0, 0.2496]], "relaxed_in": "r²SCAN", "starting_structure": "a calculated one from the Alexandria database"}, "ground_state": {"method": "r²SCAN", "program": "our DFT code", "energy_above_hull_meV_per_atom": 24, "magnetic_order": "ferromagnetic", "kind_of_order_is_decided_in_this_method": false}, "notes_on_the_results": {"notes": ["The remaining notes are on the crystal's structure and ground state.", "The magnetic order is undecided, since the lowest states are too close to rank with confidence."]}, "run_times": {"this_property": ["Our DFT code, r²SCAN single point with Bader charges (16 atoms, 300 k-points, spin-polarised): 10 min on 16 vCPUs (AMD EPYC)."]}}